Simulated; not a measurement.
{"formula": "Rh2Pt8Sn", "space_group": "C2/m", "property": "Bader charges", "method": {"name": "r²SCAN, with Bader's analysis of the density", "program": "our DFT code", "known_error": "In our tests on over 100 crystals, our DFT code's and VASP's mean charges of an element differed by 0.01 e in the median, and by about 0.3 e at most, in perchlorates, where our DFT code's match a calculation with all the electrons."}, "notes": ["Sites are numbered by element in the order of the structure's list, and are given only where an element's atoms differ by 0.05 e or more.", "A Bader charge is not an oxidation state: in a salt it's usually smaller, and in an alloy it also counts how the atoms share the space.", "Our own script averages the atoms' charges, and gives any maximum of the density on a bond between two like atoms of a non-metal or metalloid to those atoms.", "Electrons between the atoms, as in an electride, count as an atom's unless the density has a maximum there.", "The values leave out spin–orbit coupling.", "The remaining notes are on the crystal's structure and ground state.", "The magnetic orders were compared without spin–orbit coupling, which is strong on Rh, and can change which is lowest.", "r²SCAN can give a metal moments that are too large, or that the real one lacks, and can choose the wrong order."], "values": {"mean_charges_e": {"Rh": 0.25, "Pt": -0.22, "Sn": 1.27}, "charges_of_unlike_sites_e": {"Pt1": -0.19, "Pt2": -0.18, "Pt3": -0.26, "Pt4": -0.25}, "mean_basin_volumes_Å3": {"Rh": 13.7, "Pt": 16.2, "Sn": 13.0}}, "structure": {"cell": {"a": 14.255, "b": 3.944, "c": 6.255, "beta": 105.17}, "sites": [["Rh", "4i", 0.275, 0, 0.3677], ["Pt", "4i", 0.0942, 0, 0.4532], ["Pt", "4i", 0.1835, 0, 0.9144], ["Pt", "4i", 0.3611, 0, 0.8107], ["Pt", "4i", 0.4523, 0, 0.275], ["Sn", "2a", 0, 0, 0]], "relaxed_in": "r²SCAN", "starting_structure": "a calculated one from the Alexandria database"}, "ground_state": {"method": "r²SCAN", "program": "our DFT code", "energy_above_hull_meV_per_atom": 37, "magnetic_order": "ferromagnetic"}, "run_times": {"this_property": ["Our DFT code, r²SCAN single point with Bader charges (11 atoms, 588 k-points, spin-polarised): 87 s on 16 vCPUs (AMD EPYC)."]}}